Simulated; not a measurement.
{"material": "amorphous Ta₆₃Si₂₄Ti₁₃ oxide", "nominal_atomic_percent": {"O": 69.83, "Si": 7.24, "Ta": 19.0, "Ti": 3.92}, "how_its_cells_were_made": "The learned potential PET-MAD-S 1.6 cooled 6 melts of about 98 atoms (starting temperature 3700 to 4400 K) at 81 to 98 K/ps, with its pressure corrected to DFT's, to 45% of their starting temperature, and then to 300 K in a few ps. VASP, in r²SCAN+rVV10 without spin, then relaxed each glass's atoms and volume at 0 K. Springs kept the hot anions from pairing. So fast a quench leaves more disorder than a real glass has, and the composition may really crystallise or unmix.", "cell": "Number 4 of 6. One cell's values scatter about the glass's.", "atoms_in_the_cell": {"O": 67, "Si": 7, "Ta": 18, "Ti": 4}, "structure": {"method": "A learned potential's quench, last relaxed in r²SCAN+rVV10 by our DFT code.", "cubic_cell_side_angstrom": 11.009, "positions_angstrom": {"O": [[9.71, 8.2, 5.28], [4.88, 6.02, 5.0], [7.68, 10.37, 8.43], [7.58, 6.81, 4.64], [5.11, 2.66, 0.57], [4.85, 8.53, 4.11], [4.63, 5.89, 8.19], [10.17, 5.78, 4.32], [8.05, 4.72, 3.38], [0.88, 8.69, 0.14], [10.07, 9.74, 9.27], [5.2, 5.64, 10.66], [9.09, 0.48, 2.84], [0.7, 4.12, 3.32], [5.65, 1.74, 4.7], [6.73, 3.93, 5.68], [0.06, 8.64, 3.01], [2.46, 1.73, 10.41], [3.17, 1.48, 8.13], [5.61, 8.21, 8.82], [9.73, 2.93, 2.01], [9.35, 6.59, 1.71], [8.72, 2.44, 4.41], [6.47, 8.35, 6.31], [6.03, 1.2, 9.3], [3.92, 8.03, 6.71], [7.51, 10.36, 4.77], [6.85, 1.48, 6.93], [10.23, 4.16, 8.13], [7.48, 5.34, 8.9], [0.53, 2.46, 9.15], [2.33, 8.03, 8.83], [2.24, 6.16, 6.18], [9.86, 0.85, 0.34], [2.76, 2.74, 2.17], [8.97, 5.93, 6.58], [2.98, 3.82, 4.43], [10.17, 5.56, 10.19], [2.38, 6.12, 3.71], [7.31, 4.87, 0.85], [1.14, 3.98, 0.5], [9.47, 1.44, 6.55], [8.37, 7.71, 8.74], [10.68, 10.84, 4.79], [7.2, 7.59, 10.89], [2.1, 8.7, 4.64], [5.35, 3.72, 3.14], [4.59, 3.02, 6.74], [3.71, 5.13, 1.51], [5.24, 10.39, 7.42], [7.06, 10.31, 10.96], [7.48, 1.71, 1.15], [0.73, 9.24, 6.76], [1.35, 0.11, 1.26], [0.94, 1.05, 7.37], [3.88, 0.63, 2.83], [10.82, 7.2, 8.24], [10.85, 3.52, 5.42], [4.4, 0.07, 0.44], [9.5, 9.11, 0.53], [1.1, 6.37, 1.43], [1.27, 10.75, 9.48], [7.31, 8.33, 2.64], [3.04, 1.46, 5.35], [5.93, 6.09, 2.48], [1.93, 5.23, 9.0], [1.89, 3.43, 6.74]], "Si": [[5.99, 2.54, 6.07], [9.03, 1.52, 1.58], [9.16, 6.69, 5.18], [3.12, 2.31, 6.75], [1.75, 1.24, 8.92], [6.45, 0.32, 7.99], [5.3, 8.76, 7.34]], "Ta": [[2.91, 1.13, 1.09], [9.23, 5.99, 8.44], [0.05, 10.41, 10.96], [1.99, 4.81, 2.05], [0.52, 4.33, 9.8], [8.97, 0.59, 4.75], [10.85, 2.53, 7.1], [2.93, 6.52, 7.95], [7.51, 6.74, 1.5], [10.85, 7.75, 1.47], [3.38, 7.37, 4.8], [6.7, 8.65, 4.42], [8.25, 9.2, 9.88], [3.99, 2.15, 3.84], [9.7, 3.88, 3.68], [5.48, 4.43, 1.14], [6.06, 0.88, 0.11], [6.28, 5.08, 4.22]], "Ti": [[0.62, 8.78, 8.44], [6.07, 6.43, 9.33], [0.29, 9.14, 4.95], [1.57, 4.58, 5.07]]}}, "density": {"method": "The volume that VASP's r²SCAN+rVV10 gave after the learned potential's quench.", "known_error": "It was 4% from the measured density (root mean square) in 45 oxide glasses and dense films.", "g_per_cm3": 5.87}, "thermal_conductivity": {"method": "Calculated by the harmonic theory of Allen and Feldman, in r²SCAN+rVV10 without spin, by our plane-wave PAW DFT code. That relaxed the cell's atoms again at its volume, to 0.003 eV/Å, and found its force constants by perturbation theory, at 500 eV and Γ. They were interpolated to 4×4×4 wavevectors, with the long-ranged forces of the Born charges. A mode's diffusivity sums its couplings to the others by the heat flux, and we gave that sum's delta function a Gaussian's standard deviation of 1.3 meV, which is four spacings of the lower half of the modes. The modes have Bose–Einstein statistics, and the structure is frozen at every temperature. Anharmonicity, the long free paths of sound waves, any electrons' heat and a film's interfaces are left out.", "known_error": "It usually reads low, and it failed its check on films. For about 55 bulk oxide glasses at room temperature, it gave a median 0.8 of the measured value, and 0.65 to 1.1 for eight in ten. About a quarter of those were measured as diffusivities, which we multiplied by our own heat capacities. For 19 oxide and nitride films the median was 0.8 too, but that range was 0.5 to 1.6, and it predicted the changes between one laboratory's films no better than assuming none. In–Zn and In–Ga–Zn oxides read 0.45 to 0.75, and no oxide of Hf or Zr could be checked. Other temperatures are nearly unchecked, and the cold values can be much lower still, as Si₃N₄'s was at 100 K.", "at_300_k_w_per_m_k": 0.647, "along_x_y_and_z_at_300_k_w_per_m_k": [0.661, 0.571, 0.71], "by_temperature_w_per_m_k": {"100 K": 0.34, "150 K": 0.451, "200 K": 0.534, "250 K": 0.598, "300 K": 0.647, "400 K": 0.716, "500 K": 0.758, "600 K": 0.785}}, "dielectric_response": {"method": "Perturbation theory in r²SCAN+rVV10 by our DFT code, on a shifted 2×2×2 mesh, with the ions' part from the harmonic modes at Γ. One soft mode can dominate that part in a cell.", "known_error": "These weren't themselves checked against measurements. In 356 oxide cells both constants were a median 2% above those of a method in VASP, whose static constant erred by about 25% against measured oxides. That one was 1.6 to 1.8 times too high for five of nine films with much La or Zr, and only 0.4 to 0.6 of the four highest measured constants, those of Nb₂O₅, SrTa₂O₆, LaLuO₃ and a bismuth borate.", "electronic_dielectric_constant": 3.82, "static_dielectric_constant": 13.9, "mean_born_charges_e": {"O": -2.27, "Si": 3.79, "Ta": 5.9, "Ti": 4.89}}, "run_times": ["r²SCAN+rVV10 relaxation, perturbation theory with a field and Allen–Feldman sums in our DFT code (96 atoms): 492 s on 16 vCPUs (AMD EPYC)."]}